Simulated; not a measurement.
{"material": "Pbam Ru₅Si₃(010) on Fm-3m CoSi₂(111)", "family": "joints between two conductors", "design": {"substrate": "CoSi2", "film": "Ru5Si3", "fit": 1}, "method": "One abrupt interface between two stoichiometric slabs in vacuum, at 0 K, with the film strained to the substrate. Indices are on the axes of each space group's standard setting. Each crystal was relaxed beforehand in r²SCAN+rVV10 in VASP. The learned potential PET-MAD ranked its faces and endings, and with D3 chose the arrangement, and but for magnetic metals and some other magnets set the film's thinning and inner displacements and each slab's far face, which DFT holds as they are. r²SCAN+rVV10 in our DFT code (PAW, 480 eV, dipole correction) relaxed up to 6 Å on each side of the interface, and the same atoms of each slab alone, for up to three pairs of endings. The values are those of the pair with the highest work of separation less the cost of its two cuts, which is the potential's less what the bare slabs gain in DFT.", "check_against_measurements": {"summary": "The works were compared with published values for 30 pairs. The 6 pairs of solid elements, whose values rest on estimated surface energies, were 0.27 J/m² off (root mean square), but the 24 of a metal on a carbide, nitride or boride, mostly measured as liquid drops and then raised by 28% (the median by which the solid metals' calculated surface energies exceed their liquids' measured surface tensions), were 1.3 J/m² too high on average, and their differences hardly beat predicting none (1.15 against 1.26 J/m²). The work functions of 41 faces, nearly all of elements, were 0.31 eV off, and 0.11 eV too low on average. Works between other compounds, and the distance, are unchecked. About a fifth of the library was added after this comparison: most of its magnets, ordered alloys and semimetals, every crystal of over 24 atoms, and those with Pr, Nd or a noble gas.", "properties": {"work of separation": {"bar": "missed, with an error in a change of 1.18 J/m², against a bar of 0.45 and 1.44 for predicting no change", "least_change_taken_as_resolved": "1.45 J/m²"}, "contact potential": {"bar": "missed, with an error in a change of 0.41 eV, against a bar of 0.30 and 0.82 for predicting no change", "least_change_taken_as_resolved": "0.45 eV"}}}, "warnings": ["Nothing tests how far the two crystals would react in time, or whether this interface could be grown. Other faces, endings or oxygen contents can give very different values."], "caution": "Some of these results are doubtful; see the notes after them.", "substrate": {"formula": "CoSi2", "space_group": "Fm-3m", "lattice_lengths_A": [5.308, 5.308, 5.308], "face": "(111)", "cells_in_the_ending": 1, "outer_planes_before_relaxing": "Si, Co at 0.8 Å, Si at 1.5 Å", "on_the_relaxed_bare_face": "each element's outermost atom lies at a depth of 0.0 Å for Si and 0.7 Å for Co", "bare_work_function_eV": 5.23}, "film": {"formula": "Ru5Si3", "space_group": "Pbam", "lattice_lengths_A": [5.232, 9.775, 4.016], "face": "(010)", "cells_in_the_ending": 1, "outer_planes_before_relaxing": "RuSi, RuSi at 1.2 Å, Ru at 2.2 Å, Ru at 2.7 Å", "on_the_relaxed_bare_face": "each element's outermost atom lies at a depth of 0.0 Å for Si and 0.1 Å for Ru", "note": "The lattice lengths are the unstrained crystal's, and the bare levels the strained film's.", "bare_work_function_eV": 4.59}, "fit": "4 cells of Ru₅Si₃(010) on 7 of CoSi₂(111), with [101] along [1-21], in 85.4 Å² and 180 atoms; the film is strained by +3.1% and −1.5% in the plane and −0.5% along its normal", "values": {"work_of_separation_J_per_m2": 3.58, "shortest_distance_across_A": 2.25, "contact_potential_eV": -0.64}, "standard_errors": {"work_of_separation_J_per_m2": 0.02, "contact_potential_eV": 0.07, "shortest_distance_across_A": 0.01}, "definitions": {"work_of_separation_J_per_m2": "The energy to part the interface into two relaxed slabs, with the film still strained.", "shortest_distance_across_A": "The shortest distance between an atom of the substrate and one of the film.", "contact_potential_eV": "The film's work function less the substrate's, on the bare faces that join.", "standard_errors": "Rough allowances for tied endings, a field in a slab, charge in r²SCAN's bands or a semimetal's gap on the k-mesh. They aren't statistical, and leave out the method's own error."}, "search": ["the learned potential PET-MAD, with D3's dispersion, relaxed 48 placings of 3 pairs of endings, and has a work of separation of 3.75 J/m² for this one", "CoSi₂ ends, before relaxing and in one cell of its face, in Si, Co at 0.8 Å, Si at 1.5 Å", "Ru₅Si₃ ends, before relaxing and in one cell of its face, in RuSi, RuSi at 1.2 Å, Ru at 2.2 Å, Ru at 2.7 Å"], "other_endings": ["in the same DFT with Ru₅Si₃ ending in RuSi, Ru at 1.2 Å, Ru at 1.6 Å, RuSi at 2.6 Å, which ranks 0.01 J/m² behind: contact potential −0.50 eV and work of separation 3.54 J/m², with a bare work function of 4.72 eV for Ru₅Si₃ and Si–Si nearest across (its joined cell's furthest atom, of Ru, moved 0.94 Å)", "in the same DFT with Ru₅Si₃ ending in RuSi, RuSi at 1.3 Å, RuSi at 2.5 Å, which ranks 0.68 J/m² behind: contact potential −0.42 eV and work of separation 3.18 J/m², with a bare work function of 4.80 eV for Ru₅Si₃ and Ru–Si nearest across (its joined cell's furthest atom, of Ru, moved 0.69 Å)", "another pair of endings ties with the first, in this ranking or in the potential's alone, so its values could have come first"], "bonding": "shortest distance across 2.25 Å (Si–Co, the film's atom first); contacts within 1.17 times their covalent radii and 0.7 Å of both atoms' shortest: Si–Co 5.9 per nm² at 2.25–2.53 Å, Ru–Si 22.2 per nm² at 2.31–2.93 Å, Si–Si 7.0 per nm² at 2.40–2.58 Å, Ru–Co 10.5 per nm² at 2.62–2.83 Å", "structure": {"cell_A": [[0.0, 6.501, 0.0], [-13.136, -3.25, 0.0], [0.0, 0.0, 38.4]], "symbols": "Si Co Si Si Co Si Si Co Si Si Co Si Si Co Si Si Co Si Si Co Si Si Co Si Si Co Si Si Co Si Si Co Si Si Co Si Si Co Si Si Co Si Si Co Si Si Co Si Si Co Si Si Co Si Si Co Si Si Co Si Si Co Si Si Co Si Si Co Si Si Co Si Si Co Si Si Co Si Si Co Si Si Co Si Ru Si Ru Ru Si Ru Ru Si Ru Si Ru Ru Si Ru Ru Si Ru Si Ru Ru Si Ru Ru Si Ru Si Ru Ru Si Ru Ru Si Ru Si Ru Ru Si Ru Ru Si Ru Si Ru Ru Si Ru Ru Si Ru Si Ru Ru Si Ru Ru Si Ru Si Ru Ru Si Ru Ru Si Ru Si Ru Ru Si Ru Ru Si Ru Si Ru Ru Si Ru Ru Si Ru Si Ru Ru Si Ru Ru Si Ru Si Ru Ru Si Ru Ru Si", "substrate_atoms": 84, "positions_from_the_learned_potential_A": [[-11.27, 2.17, 6.65], [-11.26, -0.0, 7.27], [-9.39, 1.08, 8.05], [-11.26, 0.0, 9.57], [-9.39, 1.08, 10.34], [-11.26, 2.17, 11.11], [-9.39, 1.12, 12.64], [-11.29, 2.18, 13.63], [-11.25, -0.06, 13.9], [-11.33, 2.75, 15.84], [-11.25, 0.53, 16.0], [-9.38, 1.2, 17.26], [-7.51, 2.17, 6.65], [-7.51, -0.0, 7.27], [-5.63, 1.08, 8.05], [-7.51, 0.0, 9.57], [-5.64, 1.08, 10.34], [-7.51, 2.17, 11.11], [-5.64, 1.11, 12.64], [-7.56, 2.17, 13.43], [-7.5, 0.02, 14.18], [-7.57, 2.23, 15.71], [-7.55, 0.03, 16.55], [-5.59, 1.14, 17.02], [-9.39, -1.08, 6.65], [-9.39, 3.25, 7.27], [-7.51, 4.33, 8.05], [-9.39, 3.25, 9.57], [-7.51, 4.33, 10.34], [-9.39, -1.08, 11.11], [-7.5, 4.33, 12.62], [-9.35, -1.09, 13.35], [-9.36, 3.34, 14.25], [-9.42, -0.86, 15.6], [-9.39, 3.59, 16.61], [-7.17, 4.18, 17.39], [-3.76, 2.17, 6.65], [-3.76, -0.0, 7.27], [-1.88, 1.08, 8.05], [-3.76, 0.0, 9.57], [-1.88, 1.08, 10.34], [-3.76, 2.17, 11.11], [-1.88, 1.04, 12.62], [-3.71, 2.14, 13.42], [-3.77, -0.05, 14.19], [-3.64, 2.01, 15.64], [-3.84, -0.17, 16.55], [-2.46, 1.22, 17.8], [-5.64, -1.08, 6.65], [-5.63, 3.25, 7.27], [-3.76, 4.33, 8.05], [-5.63, 3.25, 9.57], [-3.76, 4.33, 10.34], [-5.63, -1.08, 11.11], [-3.74, 4.33, 12.64], [-5.64, -1.05, 13.37], [-5.63, 3.26, 14.03], [-5.71, -1.09, 15.64], [-5.54, 3.22, 16.21], [-3.68, 3.89, 17.24], [-0.01, 2.17, 6.65], [-0.0, 6.5, 7.27], [-11.26, -2.17, 8.05], [-0.0, 0.0, 9.57], [-11.27, -2.17, 10.34], [-0.0, 2.17, 11.11], [-11.25, -2.22, 12.63], [-0.02, 2.15, 13.33], [-0.06, 0.11, 14.27], [-13.0, -0.83, 15.53], [-0.11, 0.53, 16.69], [-11.23, -1.54, 17.3], [-1.88, 5.42, 6.65], [-1.88, 3.25, 7.27], [-0.0, 4.33, 8.05], [-1.88, 3.25, 9.57], [-0.01, 4.33, 10.34], [-1.88, 5.42, 11.11], [-0.0, 4.36, 12.64], [-1.85, 5.38, 13.49], [-1.86, 3.21, 14.22], [-1.89, 5.44, 15.7], [-1.66, 3.06, 16.67], [-13.01, 1.43, 17.21], [-10.44, -0.32, 31.75], [-12.02, -2.31, 31.7], [-11.41, 1.72, 31.03], [-9.85, 3.69, 30.64], [-10.79, -0.76, 29.52], [-12.47, -2.83, 29.37], [-11.93, 1.09, 28.43], [-10.25, 3.16, 28.35], [-11.35, -1.46, 27.25], [-13.11, 2.86, 27.05], [-10.78, 2.5, 26.15], [-9.14, -1.97, 25.71], [-11.47, -1.61, 24.81], [-13.0, 3.0, 24.57], [-10.26, 3.11, 23.51], [-11.94, 1.13, 23.5], [-10.93, -0.85, 22.59], [-12.42, -2.72, 21.97], [-11.42, 1.69, 21.28], [-9.85, 3.75, 20.87], [-10.51, -0.59, 20.36], [-12.5, -3.06, 19.28], [-11.38, 0.6, 18.62], [-10.26, 3.04, 18.67], [-3.87, 1.3, 31.75], [-5.45, -0.68, 31.7], [-4.84, 3.35, 31.03], [-3.28, 5.31, 30.64], [-4.23, 0.87, 29.52], [-5.9, -1.2, 29.37], [-5.36, 2.72, 28.43], [-3.68, 4.78, 28.35], [-4.79, 0.16, 27.25], [-6.54, 4.48, 27.05], [-4.22, 4.13, 26.15], [-2.57, -0.34, 25.71], [-4.9, 0.01, 24.81], [-6.44, 4.63, 24.57], [-3.67, 4.75, 23.5], [-5.35, 2.75, 23.52], [-4.2, 0.84, 22.53], [-5.72, -1.01, 22.32], [-4.7, 3.3, 21.32], [-3.3, 5.48, 20.75], [-4.01, 1.28, 20.17], [-6.19, -1.36, 20.06], [-5.43, 2.83, 18.78], [-4.38, -0.92, 18.7], [-0.58, 5.37, 31.75], [-2.17, 3.38, 31.7], [-1.56, 0.91, 31.03], [-13.13, -0.37, 30.64], [-0.94, 4.93, 29.52], [-2.62, 2.86, 29.37], [-2.08, 0.28, 28.43], [-0.4, 2.35, 28.35], [-1.5, 4.23, 27.25], [-3.26, 2.05, 27.05], [-0.93, 1.69, 26.15], [-12.43, 0.47, 25.71], [-1.62, 4.08, 24.81], [-3.15, 2.19, 24.57], [-0.5, 2.3, 23.47], [-2.01, 0.29, 23.48], [-0.96, 4.9, 22.4], [-2.41, 3.04, 22.01], [-1.61, 0.91, 21.2], [-12.99, -0.46, 20.78], [-0.7, 4.88, 20.07], [-2.53, 3.02, 19.33], [-1.89, 5.51, 18.11], [-0.3, 2.31, 18.54], [-7.15, 3.74, 31.75], [-8.74, 1.76, 31.7], [-8.13, -0.71, 31.03], [-6.56, 1.25, 30.64], [-7.51, 3.31, 29.52], [-9.19, 1.24, 29.37], [-8.65, -1.35, 28.43], [-6.96, 0.72, 28.35], [-8.07, 2.6, 27.25], [-9.83, 0.42, 27.05], [-7.5, 0.06, 26.15], [-5.86, 2.09, 25.71], [-8.19, 2.45, 24.81], [-9.72, 0.56, 24.57], [-6.99, 0.75, 23.52], [-8.63, -1.37, 23.55], [-7.46, 3.37, 22.33], [-9.04, 1.49, 22.24], [-8.29, -0.61, 21.4], [-6.4, 1.29, 20.9], [-7.62, 3.28, 19.87], [-9.01, 1.36, 19.76], [-8.81, -1.22, 18.68], [-7.03, 0.51, 18.79]], "relaxed_positions_A": [[-11.27, 2.17, 6.65], [-11.26, -0.0, 7.27], [-9.39, 1.08, 8.05], [-11.26, 0.0, 9.57], [-9.39, 1.08, 10.34], [-11.26, 2.17, 11.11], [-9.39, 1.14, 12.64], [-11.28, 2.21, 13.63], [-11.25, -0.03, 13.91], [-11.34, 2.74, 15.84], [-11.24, 0.53, 16.02], [-9.38, 1.21, 17.31], [-7.51, 2.17, 6.65], [-7.51, -0.0, 7.27], [-5.63, 1.08, 8.05], [-7.51, 0.0, 9.57], [-5.64, 1.08, 10.34], [-7.51, 2.17, 11.11], [-5.63, 1.13, 12.65], [-7.53, 2.19, 13.44], [-7.51, 0.03, 14.17], [-7.55, 2.29, 15.73], [-7.58, 0.07, 16.53], [-5.62, 1.16, 16.98], [-9.39, -1.08, 6.65], [-9.39, 3.25, 7.27], [-7.51, 4.33, 8.05], [-9.39, 3.25, 9.57], [-7.51, 4.33, 10.34], [-9.39, -1.08, 11.11], [-7.49, 4.34, 12.64], [-9.36, -1.07, 13.34], [-9.35, 3.34, 14.26], [-9.41, -0.88, 15.61], [-9.4, 3.56, 16.63], [-7.13, 4.21, 17.49], [-3.76, 2.17, 6.65], [-3.76, -0.0, 7.27], [-1.88, 1.08, 8.05], [-3.76, 0.0, 9.57], [-1.88, 1.08, 10.34], [-3.76, 2.17, 11.11], [-1.87, 1.06, 12.63], [-3.71, 2.17, 13.42], [-3.77, -0.0, 14.18], [-3.63, 2.1, 15.67], [-3.84, -0.12, 16.52], [-2.35, 1.21, 17.75], [-5.64, -1.08, 6.65], [-5.63, 3.25, 7.27], [-3.76, 4.33, 8.05], [-5.63, 3.25, 9.57], [-3.76, 4.33, 10.34], [-5.63, -1.08, 11.11], [-3.73, 4.35, 12.64], [-5.63, -1.04, 13.38], [-5.61, 3.28, 14.09], [-5.73, -1.05, 15.64], [-5.5, 3.29, 16.3], [-3.7, 3.85, 17.55], [-0.01, 2.17, 6.65], [-0.0, 6.5, 7.27], [-11.26, -2.17, 8.05], [-0.0, 0.0, 9.57], [-11.27, -2.17, 10.34], [-0.0, 2.17, 11.11], [-11.26, -2.21, 12.63], [-0.01, 2.18, 13.34], [-0.06, 0.12, 14.28], [-13.01, -0.82, 15.55], [-0.11, 0.54, 16.73], [-11.19, -1.55, 17.3], [-1.88, 5.42, 6.65], [-1.88, 3.25, 7.27], [-0.0, 4.33, 8.05], [-1.88, 3.25, 9.57], [-0.01, 4.33, 10.34], [-1.88, 5.42, 11.11], [0.0, 4.38, 12.63], [-1.85, 5.41, 13.49], [-1.86, 3.25, 14.24], [-1.87, 5.49, 15.71], [-1.66, 3.08, 16.7], [-12.99, 1.47, 17.28], [-10.46, -0.41, 31.81], [-12.05, -2.39, 31.77], [-11.44, 1.64, 31.1], [-9.88, 3.6, 30.7], [-10.82, -0.84, 29.58], [-12.5, -2.91, 29.43], [-11.96, 1.0, 28.5], [-10.28, 3.07, 28.42], [-11.38, -1.55, 27.31], [-13.14, 2.77, 27.11], [-10.81, 2.41, 26.22], [-9.17, -2.06, 25.77], [-11.5, -1.7, 24.88], [-13.03, 2.91, 24.63], [-10.29, 3.03, 23.57], [-11.99, 1.05, 23.56], [-10.89, -0.91, 22.65], [-12.39, -2.76, 22.05], [-11.45, 1.63, 21.32], [-9.85, 3.7, 20.93], [-10.52, -0.63, 20.41], [-12.54, -3.18, 19.33], [-11.36, 0.54, 18.64], [-10.27, 3.02, 18.74], [-3.9, 1.22, 31.81], [-5.48, -0.77, 31.77], [-4.87, 3.26, 31.1], [-3.31, 5.23, 30.7], [-4.26, 0.78, 29.58], [-5.93, -1.29, 29.43], [-5.39, 2.63, 28.5], [-3.71, 4.7, 28.42], [-4.81, 0.08, 27.31], [-6.57, 4.4, 27.11], [-4.24, 4.04, 26.22], [-2.6, -0.43, 25.77], [-4.93, -0.07, 24.88], [-6.46, 4.54, 24.63], [-3.71, 4.7, 23.59], [-5.37, 2.66, 23.58], [-4.22, 0.74, 22.58], [-5.79, -1.09, 22.27], [-4.73, 3.3, 21.38], [-3.34, 5.43, 20.64], [-3.94, 1.3, 20.29], [-6.18, -1.41, 19.91], [-5.48, 2.66, 18.87], [-4.43, -0.51, 18.65], [-0.61, 5.28, 31.81], [-2.2, 3.29, 31.77], [-1.59, 0.82, 31.1], [-13.16, -0.46, 30.7], [-0.97, 4.84, 29.58], [-2.65, 2.77, 29.43], [-2.11, 0.19, 28.5], [-0.42, 2.26, 28.42], [-1.53, 4.14, 27.31], [-3.29, 1.96, 27.11], [-0.96, 1.6, 26.22], [-12.45, 0.38, 25.77], [-1.65, 3.99, 24.88], [-3.18, 2.1, 24.63], [-0.47, 2.23, 23.56], [-2.02, 0.21, 23.56], [-1.01, 4.8, 22.46], [-2.48, 2.92, 22.19], [-1.62, 0.84, 21.3], [-12.97, -0.54, 20.84], [-0.78, 4.83, 20.14], [-2.44, 2.94, 19.42], [-1.93, 5.45, 18.1], [-0.22, 2.27, 18.57], [-7.18, 3.65, 31.81], [-8.77, 1.67, 31.77], [-8.15, -0.8, 31.1], [-6.59, 1.16, 30.7], [-7.54, 3.22, 29.58], [-9.21, 1.15, 29.43], [-8.68, -1.43, 28.5], [-6.99, 0.63, 28.42], [-8.1, 2.51, 27.31], [-9.86, 0.33, 27.11], [-7.53, -0.02, 26.22], [-5.89, 2.01, 25.77], [-8.22, 2.36, 24.88], [-9.75, 0.48, 24.63], [-7.01, 0.65, 23.6], [-8.62, -1.44, 23.61], [-7.48, 3.25, 22.37], [-9.07, 1.38, 22.31], [-8.24, -0.7, 21.43], [-6.38, 1.2, 21.0], [-7.64, 3.22, 19.91], [-9.03, 1.29, 19.84], [-8.83, -1.24, 18.71], [-7.04, 0.54, 18.81]], "largest_force_eV_per_A": 0.051}, "notes_on_the_results": {"warnings": ["The joined cell has rearranged, moving an atom of Si in Ru₅Si₃ by 1.5 Å, and another search could end elsewhere."]}, "run_times": ["structure search with the learned potential PET-MAD and D3 (180 atoms): 601 s on 16 vCPUs (AMD EPYC).", "r²SCAN+rVV10 relaxation of a slab in our DFT code, 7 runs (84 to 180 atoms): 52 to 1,500 s each on 16 vCPUs (AMD EPYC, Intel Xeon).", "r²SCAN+rVV10 single point of a slab in our DFT code, 3 runs (180 atoms): 326 to 518 s each on 60 vCPUs (AMD EPYC, Intel Xeon).", "r²SCAN+rVV10 single point of a slab in our DFT code, 4 runs (84 to 96 atoms): 73 to 441 s each on 16 vCPUs (AMD EPYC, Intel Xeon)."]}